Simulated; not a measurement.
{"formula": "Si2ON2", "space_group": "Cmc2_1", "property": "point defect", "of": {"defect": "P on N's site"}, "method": {"name": "DD-RSH-CAM supercell at one k-point, with the atoms relaxed from where r²SCAN left them after a search in PBEsol, and corrected for its size, with r²SCAN's changes of energy in a larger supercell of 160 atoms", "program": "VASP 6.6.1, with our DFT code for the band gap and the permittivities, and pydefect 0.10.1 for the correction", "known_error": "This sort of defect wasn't checked systematically, but donors' levels deeper than 0.1 eV were 0.4 eV from measured ones on average, and anion vacancies' 0.2 eV; those tests had no larger supercell and no relaxation in the hybrid. This method failed a later check on impurities of many sorts, though it would have passed without the cases in Ge. It missed 6 of 24 measured levels, and we allowed at most a fifth. With each missed one put at a band edge, it was off by 19% of the gap on average, and a guess of mid-gap by 28%. That leaves out 82 more, which it hadn't settled or hadn't been run for. Of the 17 in hosts other than Ge it missed 3, and was off by 14%, against that guess's 25%."}, "notes": ["Charges from +2 to −4 were calculated, in a supercell of 80 atoms whose images lie 10.5 Å apart. There, at one mean-value k-point, away from Γ, VASP relaxed 39 defect structures with PBEsol, and then, with r²SCAN, the best at each charge that the defect held. A relaxation stops, often at its first step in the second functional, once it is predicted to gain under 4 meV more in the first or 8 meV in the second, and that gain is counted. One that runs out of steps may have up to 50 meV left. The size correction (after Kumagai and Oba) uses a static permittivity of 5.3 to 6.4 by axis.", "The remaining notes are on the crystal's structure and ground state.", "The gap in r²SCAN is typically 20 to 30% too narrow, by our tests."], "caution": "Some of these results are doubtful; see the notes after them.", "values": {"host_band_gap_eV": 8.13, "stable_charges": [2, 1, 0, -2], "further_charges_may_be_stable": true, "transition_levels": [{"charges": "+2/+1", "above_valence_band_eV": 0.88, "below_conduction_band_eV": 7.25}, {"charges": "+1/0", "above_valence_band_eV": 1.86, "below_conduction_band_eV": 6.27}, {"charges": "0/-2", "above_valence_band_eV": 6.96, "below_conduction_band_eV": 1.17}], "capture_of_a_carrier": {"charge_before": 1, "captures": "electron", "zero_phonon_line_eV": 6.27, "relaxation_energy_eV": 1.12, "mean_phonon_energy_meV": 79, "huang_rhys_factor": 14.2, "classical_barrier_to_nonradiative_capture_eV": 5.95, "emission_peak_if_radiative_eV": 5.16, "emission_width_at_300_K_eV": 0.73}}, "structure": {"cell": {"a": 8.885, "b": 5.501, "c": 4.856}, "sites": [["Si", "8b", 0.1768, 0.1506, 0], ["O", "4a", 0, 0.2108, 0.0513], ["N", "8b", 0.2183, 0.1241, 0.6552]], "relaxed_in": "r²SCAN", "starting_structure": "a measured one from the Crystallography Open Database"}, "ground_state": {"method": "r²SCAN", "program": "our DFT code", "energy_above_hull_meV_per_atom": 0, "magnetic_order": "none"}, "notes_on_the_results": {"notes": ["VASP then relaxed the perfect cell and seven of the defect's structures in DD-RSH-CAM, on the same lattice. The perfect cell's atoms moved by up to 0.10 Å, which gained 0.27 eV, and the defect's structures were given the same moves beforehand. The valence-band top is the perfect cell's highest level, moved by r²SCAN's step from its k-point to the true top. The gap of 8.13 eV is DD-RSH-CAM's by our DFT code on r²SCAN's structure, less the 0.11 eV by which relaxing narrowed it at the cell's k-point. DD-RSH-CAM's share of exact exchange falls from 100% at short range to 31% at long range, which is the inverse of the crystal's electronic permittivity, and is half way between at 0.3 Å.", "A charge of −3 isn't counted, since in r²SCAN the last carrier at −3 lies on the host, and is repelled by the defect.", "With r²SCAN, VASP also relaxed the states that are stable or nearly so in a larger supercell, of 160 atoms whose images lie 13.2 Å apart, and corrected them likewise. That changed their energies by −0.18 eV at +2, −0.09 eV at +1, −0.03 eV at 0, +0.02 eV at −1, +0.12 eV at −2 and +0.09 eV at −3. DD-RSH-CAM wasn't run in that cell, and its energies at those charges are given the same changes.", "As the Fermi level rises through the gap, the defect's charge seems to go from +2 to +1, then 0, then −2, then −3. (+2/+1) lies 0.88 eV above the valence-band top and 7.25 eV below the conduction-band bottom. (+1/0) lies 1.86 eV above the valence-band top and 6.27 eV below the conduction-band bottom. (0/−2) lies 6.96 eV above the valence-band top and 1.17 eV below the conduction-band bottom. It takes more than one electron at once (negative U), and there the charge −1 lies 0.51 eV higher. (−2/−3) isn't settled, and came out 7.59 eV above the valence-band top and 0.54 eV below the conduction-band bottom.", "Counting from the valence-band top, the study from r²SCAN's energies, in HSE06's gap of 6.6 eV, has (+1/0) at 0.92 eV; (0/−2) at 5.79 eV; (−2/−3) at 6.41 eV. That puts (+1/0) 5.69 eV, (0/−2) 0.82 eV and (−2/−3) 0.20 eV below HSE06's conduction-band bottom. Not all of that study's levels are settled.", "At a charge of 0, it has 3 Si at 2.11 to 2.14 Å, where N had 3 Si at 1.72 Å, and lies 0.9 Å off the site. At a charge of +1, with one unpaired electron and 74% of the atoms' spin on one P, it has 3 Si at 2.12 to 2.16 Å, where N had 3 Si at 1.72 Å, and lies 0.6 Å off the site. At a charge of −2, it has 2 Si at 2.08 to 2.20 Å, where N had 3 Si at 1.72 Å (of which 2 Si are now 3.08 Å away), and lies 2.3 Å off the site, and one O atom has moved 1.9 Å away from the defect's site. At a charge of +2, it has 1 N at 1.93 Å and 2 Si at 2.14 to 2.20 Å, where N had 3 Si at 1.72 Å (of which 1 Si is now 3.12 Å away), and lies 1.4 Å off the site. At a charge of −3, with one unpaired electron and 73% of the atoms' spin on two Si and one N, it has 2 Si at 2.08 to 2.18 Å, where N had 3 Si at 1.72 Å (of which 2 Si are now 3.04 to 3.12 Å away), and lies 2.3 Å off the site, and one O atom has moved 1.9 Å away from the defect's site.", "At a charge of −4 it can rearrange, but the best such structure that was found misses being stable by 0.49 eV where it comes nearest: it has 4 Si at 2.26 to 2.51 Å, 1 O at 2.65 Å and 1 N at 2.74 Å, where N had 3 Si at 1.72 Å (of which 2 Si are now 2.82 to 2.86 Å away), and lies 2.3 Å off the site, and 2 O atoms have moved 0.6 to 0.8 Å away from the defect's site.", "The defect's own relaxation in DD-RSH-CAM gained 0.18 eV at +2, 0.08 eV at +1, 0.04 eV at 0, 0.07 eV at −1, 0.26 eV at −2, 0.28 eV at −3 and 0.14 eV at −4.", "At a charge of +1 the defect can capture an electron from the conduction-band bottom, which frees 6.27 eV. The atoms then move, by 2.7 amu^½ Å in mass-weighted distance, and give 1.12 eV to phonons, so the emission peaks at 5.16 eV. Of that relaxation, 0.31 eV is the correction for the cell's size, mostly for the ions' polarisation beyond it. The motion and its forces are only those within the cell. By the forces that set off that motion, the phonons' mean energy is 79 meV, and so the Huang–Rhys factor is 14. That makes the band 0.70 eV wide at half its height in the cold, and 0.73 eV at 300 K. The two states' parabolas cross 6.0 eV up, which is the classical barrier to capture without light. Any error in DD-RSH-CAM's gap passes into these energies. Stiff modes rule the phonons' mean energy, so the Huang–Rhys factor is a lower bound. This hybrid's light wasn't checked against measurement.", "At a charge of −2 and −3 it has moved so far that it is really an interstitial beside a vacancy. An electron that might trap itself beside it wasn't sought. Only the nearest neighbours are listed, so longer bonds may be left out.", "In the study in r²SCAN, the last hole at a charge of +2 is bound hardly more deeply, if at all, than one that traps itself in the perfect crystal, which gains 0.26 eV with its self-interaction avoided. So it may belong or pass to the host, and that charge may not be stable. In our tests on nine oxides of Zn, Cd or main-group metals, DD-RSH-CAM's gap was always wider than the measured one, by 0.7 eV on average. So this gap may be too wide, and levels may lie nearer one edge or both than is given.", "The functionals r²SCAN, HSE06 and DD-RSH-CAM agree that this defect can turn positive (a donor level) or negative (an acceptor level), but not on its charges: in r²SCAN and HSE06 it is stable at a charge of +1, 0 and −2; in DD-RSH-CAM at +2, +1, 0 and −2. A level counts here however deep it is, and needn't dope the crystal. Further charges may be stable in each. Of the levels that can be compared, (+1/0) differs most: r²SCAN, HSE06 and DD-RSH-CAM put it 14%, 12% and 23% of the way up their gaps, and differ by 11% of the gap. These results aren't independent: each hybrid starts from r²SCAN's structures and spins and tries no other charge, and r²SCAN takes HSE06's band edges."]}, "run_times": {"this_property": ["Our DFT code, r²SCAN DFPT permittivity and Born charges with their ground state (10 atoms, 72 k-points, further k-points of its own for the field's response): 9 s on 4 vCPUs (AMD EPYC).", "Our DFT code, RPA@r²SCAN dielectric matrix at one q-point with its ground state (10 atoms, 6 k-points, 1,065 empty bands, 150 eV screening cutoff): 17 s on 16 vCPUs (AMD EPYC).", "Our DFT code, DD-RSH-CAM single point (10 atoms, 60 k-points): 16 s on 16 vCPUs (AMD EPYC).", "Our DFT code, DD-RSH-CAM's screened stand-in single point with band energies (10 atoms, 60 k-points, bands at 2 k-points): 23 s on 16 vCPUs (AMD EPYC).", "Our DFT code, r²SCAN single point (10 atoms, 72 k-points): 4 s on 4 vCPUs (AMD EPYC).", "Our DFT code, HSE06 single point with band energies (10 atoms, 60 k-points, bands at 2 k-points): 28 s on 16 vCPUs (AMD EPYC).", "Our DFT code, r²SCAN single point with band energies (10 atoms, 180 k-points, bands at 4 k-points): 5 s on 4 vCPUs (AMD EPYC).", "Our DFT code, r²SCAN DFPT Γ-point phonons, permittivity and Born charges with their ground state (10 atoms, 72 k-points, further k-points of its own for the field's response): 14 s on 16 vCPUs (AMD EPYC).", "pydefect, finite-size charge corrections, 53 runs: 1 to 3 s each on 4 vCPUs (AMD EPYC), summing to 1.8 min.", "Its runs, timed or not, include those on the perfect crystal, and the semilocal search for the defect's structures."]}}